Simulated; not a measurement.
{"material": "amorphous SiO₂/largely crystalline HfO₂ with an oxide layer of Lu", "family": "dipole layers between amorphous silica and largely crystalline hafnia", "design": {"dopant": "Lu", "codopant": null, "share": 50}, "added_cations_1e14_per_cm2": {"Lu": 7.26}, "method": "Learned potentials made this structure. NEP89 quenched the two films, and PET-MAD relaxed them, and then, with every mass set to 25 u, melted the middle of the stack at 5000 K, held it at 3200 K for 4.5 ps, cooled it to 1400 K in 9 ps and then to 100 K, and relaxed it. r²SCAN at 500 eV (PAW, Γ point, dipole correction) then relaxed it for up to 12 steps, towards 0.12 eV/Å. Atoms tagged 0 stayed where the potentials put them, and those tagged 2 moved as one body. The undoped stacks' and crystalline oxides' values were calculated beforehand in the DFT code, with the same PAW files. A threshold shift is the vacuum step of a blank, which is the same stack with a layer of HfO₂, less this stack's.", "check_against_measurements": "This method missed its check: for six elements, differences between mean shifts were 0.32 V off, where 0.25 was allowed and predicting no change gives 0.44. That supports a large change's direction, and not its size. The other quantities are unchecked. No measured shift was compared for Lu.", "limits": "There is no silicon channel, gate metal or fixed charge, and the layer was put at the interface by hand. The potentials have no explicit long-range electrostatics. PET-MAD's energies favour large dipoles more than r²SCAN's do, so it probably exaggerates differences between layers. The slab's free faces can set its gap. The melt's height is fixed by an assumed volume for each oxide, which the added thickness mostly repeats.", "note": "This is one small glass. Its step scatters from glass to glass by 0.6 to 1.2 V, depending on the layer, so only the mean of many is a prediction. A state's shares are as the DFT code divides it among the atoms, and another division would give other shares.", "zero_of_the_shifts": "The blank only adds HfO₂ to HfO₂, which should shift nothing, yet its vacuum step lies 0.26 ± 0.05 V from that of the stack with no layer, for an unknown cause. So the zero of these shifts is unsure by about that much, and those from the blank were mostly more negative than the measured ones. This layer's mean shift is negative from the blank and positive from the stack with no layer, so the calculation doesn't show which way it moves a threshold.", "threshold_shift_of_all_cells_V": {"mean": -0.252, "standard_error": 0.076, "cells": 128, "mean_from_the_stack_with_no_layer": 0.013}, "r2SCAN": {"vacuum_step_hafnia_less_silica_eV": -1.895, "slab_gap_eV": 3.873, "highest_filled_state_shares": {"O": 0.91, "Si": 0.0, "Hf": 0.03, "Lu": 0.06}, "lowest_empty_state_shares": {"O": 0.4, "Si": 0.0, "Hf": 0.6, "Lu": 0.0}, "threshold_shift_V": -0.108, "largest_force_left_eV_per_angstrom": 0.098, "dopants": {"Lu": {"effective_coordination_number": 5.5, "oxygen_bond_angstrom": 2.219, "share_of_its_oxygens_on_Si": 0.47, "share_of_its_oxygens_on_Hf": 0.68}}, "Si_O_Si_bridges": 38, "oxygens_on_one_Si": 20, "O_O_bonds": 0}, "structure_from_the_learned_potentials": {"cell_angstrom": [10.5, 10.5, 30.0], "elements": "O O Si O Si Si Si O O O O Si O O O O O O O Si O Si O Si O Si Si O O Si O Si O O O O O Si O O Si O Si Si O O Si O O O O Si Si O O O Si O Si O O O O O O O O Si O Si Si O Hf O O Hf O Hf O O Hf O Hf O O O O O Hf Hf O O Hf O O O O Hf O O Hf O O O O O O O Hf Hf O O O O Hf O Hf O Hf Hf O O Hf Hf Hf O O Hf O O Hf O Hf O O O O Hf O Hf O O O O O O O O Lu Lu O O Lu Lu Lu Lu Lu O Lu O O O O O", "tags": "01110001101101101001010101101101101111000100010111111011000110001001110122111111122221211221121121211211112212212122222112221121222221112211212111111111111111111111", "positions_angstrom": [[1.367, 3.552, 9.409], [1.197, 4.579, 14.563], [6.8, 4.983, 9.977], [6.518, 2.168, 15.326], [2.68, 0.043, 7.614], [1.785, 3.06, 7.913], [7.221, 2.867, 6.298], [8.559, 8.229, 16.686], [8.9, 9.894, 11.324], [1.906, 1.447, 7.846], [5.124, 0.257, 16.508], [7.306, 7.194, 16.524], [5.672, 4.278, 9.001], [4.446, 5.522, 16.49], [6.279, 0.469, 11.463], [3.459, 10.0, 8.96], [5.906, 8.016, 16.207], [0.466, 3.497, 6.988], [2.461, 7.602, 8.94], [2.084, 0.943, 12.444], [6.526, 1.433, 5.897], [0.672, 7.824, 13.727], [8.234, 2.994, 7.65], [7.317, 9.816, 10.967], [9.153, 5.465, 6.92], [5.468, 7.404, 11.62], [1.138, 0.155, 15.185], [6.089, 9.77, 7.131], [8.336, 4.027, 13.529], [5.117, 0.939, 12.512], [8.081, 5.749, 9.239], [10.438, 9.397, 11.252], [8.675, 1.83, 12.463], [5.876, 3.805, 6.511], [3.6, 0.495, 12.081], [0.003, 8.097, 12.262], [5.927, 6.04, 10.856], [1.118, 3.62, 11.028], [10.291, 7.312, 8.233], [7.688, 7.738, 7.708], [4.943, 3.433, 7.822], [3.295, 8.078, 15.818], [8.811, 6.591, 8.041], [9.366, 3.856, 6.768], [3.839, 0.305, 6.466], [4.068, 8.107, 11.045], [5.399, 0.698, 6.863], [1.766, 2.31, 11.683], [1.99, 6.904, 13.439], [6.737, 8.412, 11.518], [1.895, 4.814, 11.861], [2.111, 5.284, 13.394], [8.609, 3.368, 12.02], [5.242, 8.067, 8.921], [7.46, 3.885, 10.981], [3.578, 5.034, 14.142], [3.756, 8.474, 9.492], [8.5, 3.417, 5.378], [6.584, 8.789, 8.298], [5.134, 2.514, 12.824], [10.273, 7.002, 14.798], [1.533, 9.385, 7.318], [3.312, 3.668, 7.611], [7.314, 9.8, 9.347], [1.856, 1.099, 14.058], [0.505, 9.265, 9.71], [5.182, 1.82, 8.053], [10.268, 2.936, 17.436], [2.552, 6.578, 20.258], [6.115, 0.549, 15.271], [1.046, 8.33, 8.496], [0.979, 10.408, 11.933], [8.421, 9.645, 23.087], [4.923, 0.581, 24.614], [8.461, 7.225, 20.416], [3.225, 8.384, 20.466], [2.706, 9.283, 18.765], [4.596, 6.942, 15.037], [10.494, 6.737, 19.276], [6.949, 9.163, 18.993], [10.055, 2.668, 20.507], [10.169, 5.513, 22.806], [1.417, 4.394, 23.091], [3.171, 0.257, 22.803], [3.17, 5.505, 22.796], [10.097, 3.953, 18.807], [10.171, 0.262, 22.795], [1.74, 5.89, 17.293], [3.227, 2.742, 20.376], [6.671, 6.981, 24.188], [1.419, 0.579, 24.616], [3.311, 1.454, 18.753], [2.611, 4.358, 16.157], [1.416, 3.022, 24.565], [1.292, 1.597, 20.308], [4.727, 4.138, 20.999], [4.916, 3.023, 24.569], [6.495, 7.786, 20.343], [3.169, 2.979, 22.609], [5.182, 7.093, 13.16], [6.618, 3.529, 20.483], [8.418, 5.833, 24.622], [4.732, 7.575, 19.19], [10.124, 0.606, 15.544], [1.38, 4.055, 20.892], [7.084, 1.037, 18.249], [10.17, 8.236, 22.608], [6.67, 8.234, 22.605], [6.853, 0.384, 20.106], [10.171, 6.983, 24.194], [4.92, 5.832, 24.61], [5.081, 9.388, 20.974], [10.171, 2.986, 22.608], [1.375, 9.27, 20.97], [3.171, 6.978, 24.184], [3.17, 8.231, 22.6], [10.172, 1.73, 24.189], [6.672, 0.262, 22.797], [6.671, 1.728, 24.193], [1.553, 0.427, 18.546], [3.221, 4.125, 18.833], [8.422, 0.58, 24.615], [1.42, 9.645, 23.087], [3.171, 1.728, 24.193], [8.575, 5.678, 19.111], [8.602, 4.334, 20.855], [8.42, 8.275, 24.561], [1.524, 5.321, 19.246], [4.92, 8.273, 24.558], [8.422, 3.021, 24.563], [4.92, 4.39, 23.09], [6.671, 5.509, 22.799], [8.421, 4.397, 23.093], [7.621, 10.495, 15.388], [1.93, 0.125, 16.594], [6.55, 5.694, 20.164], [1.422, 8.273, 24.56], [4.922, 9.644, 23.087], [8.481, 9.735, 20.987], [10.039, 8.534, 20.38], [1.422, 5.832, 24.617], [8.181, 1.894, 20.541], [6.665, 2.983, 22.612], [6.334, 3.75, 18.506], [9.343, 5.797, 17.176], [4.073, 2.998, 15.998], [7.022, 6.534, 18.001], [1.312, 3.074, 17.035], [0.136, 7.447, 17.008], [9.211, 5.16, 15.108], [5.353, 1.805, 20.242], [9.26, 3.203, 16.211], [4.294, 9.018, 17.344], [8.601, 10.306, 17.322], [5.011, 5.498, 18.587], [8.643, 1.812, 14.552], [5.379, 3.718, 14.434], [10.046, 3.821, 11.351], [5.168, 2.084, 17.69], [1.062, 9.15, 14.56], [10.09, 1.512, 18.253], [5.419, 0.107, 13.894], [10.371, 9.373, 18.523], [7.244, 6.047, 15.358]]}, "structure_after_r2SCAN": {"cell_angstrom": [10.5, 10.5, 30.0], "elements": "O O Si O Si Si Si O O O O Si O O O O O O O Si O Si O Si O Si Si O O Si O Si O O O O O Si O O Si O Si Si O O Si O O O O Si Si O O O Si O Si O O O O O O O O Si O Si Si O Hf O O Hf O Hf O O Hf O Hf O O O O O Hf Hf O O Hf O O O O Hf O O Hf O O O O O O O Hf Hf O O O O Hf O Hf O Hf Hf O O Hf Hf Hf O O Hf O O Hf O Hf O O O O Hf O Hf O O O O O O O O Lu Lu O O Lu Lu Lu Lu Lu O Lu O O O O O", "tags": "01110001101101101001010101101101101111000100010111111011000110001001110122111111122221211221121121211211112212212122222112221121222221112211212111111111111111111111", "positions_angstrom": [[1.367, 3.552, 9.409], [1.288, 4.58, 14.323], [6.8, 4.997, 9.946], [6.682, 2.226, 15.067], [2.68, 0.043, 7.614], [1.785, 3.06, 7.913], [7.221, 2.867, 6.298], [8.65, 8.224, 16.349], [8.929, 9.897, 11.339], [1.906, 1.447, 7.846], [5.262, 0.36, 16.296], [7.38, 7.194, 16.229], [5.672, 4.278, 9.001], [4.479, 5.617, 16.342], [6.362, 0.591, 11.371], [3.459, 10.0, 8.96], [5.968, 7.994, 15.902], [0.466, 3.497, 6.988], [2.461, 7.602, 8.94], [2.125, 1.072, 12.34], [6.526, 1.433, 5.897], [0.834, 7.853, 13.597], [8.234, 2.994, 7.65], [7.347, 9.869, 10.954], [9.153, 5.465, 6.92], [5.505, 7.438, 11.582], [1.241, 0.183, 15.062], [6.089, 9.77, 7.131], [8.249, 4.022, 13.412], [5.161, 1.132, 12.342], [8.081, 5.749, 9.239], [10.482, 9.467, 11.225], [8.916, 1.913, 12.262], [5.876, 3.805, 6.511], [3.638, 0.751, 11.855], [0.168, 8.133, 12.156], [5.959, 6.081, 10.807], [1.121, 3.767, 10.995], [10.291, 7.312, 8.233], [7.688, 7.738, 7.708], [4.943, 3.433, 7.822], [3.307, 8.24, 15.744], [8.811, 6.591, 8.041], [9.366, 3.856, 6.768], [3.839, 0.305, 6.466], [4.079, 8.126, 11.048], [5.399, 0.698, 6.863], [1.668, 2.487, 11.772], [2.207, 6.968, 13.388], [6.732, 8.492, 11.524], [1.998, 4.981, 11.675], [2.245, 5.327, 13.231], [8.666, 3.448, 11.903], [5.242, 8.067, 8.921], [7.475, 3.874, 10.894], [3.691, 5.031, 13.972], [3.756, 8.474, 9.492], [8.5, 3.417, 5.378], [6.584, 8.789, 8.298], [5.28, 2.695, 12.65], [10.413, 6.982, 14.582], [1.533, 9.385, 7.318], [3.312, 3.668, 7.611], [7.314, 9.8, 9.347], [1.994, 1.114, 13.965], [0.505, 9.265, 9.71], [5.182, 1.82, 8.053], [10.436, 2.896, 17.183], [2.955, 6.478, 19.794], [6.195, 0.643, 15.019], [1.046, 8.33, 8.496], [1.028, 10.517, 11.84], [8.565, 9.665, 22.76], [5.067, 0.601, 24.287], [8.638, 7.249, 20.053], [3.411, 8.346, 20.143], [2.821, 9.21, 18.484], [4.454, 7.002, 14.892], [10.734, 6.76, 19.045], [7.129, 9.266, 18.611], [10.203, 2.691, 20.179], [10.312, 5.533, 22.478], [1.56, 4.414, 22.764], [3.315, 0.277, 22.476], [3.313, 5.524, 22.469], [10.274, 3.972, 18.498], [10.315, 0.282, 22.468], [1.822, 5.842, 16.97], [3.377, 2.729, 20.081], [6.814, 7.0, 23.86], [1.562, 0.599, 24.288], [3.484, 1.361, 18.539], [2.779, 4.295, 15.914], [1.56, 3.041, 24.238], [1.464, 1.634, 20.088], [4.858, 4.197, 20.66], [5.059, 3.043, 24.242], [6.711, 7.872, 19.991], [3.312, 2.999, 22.282], [5.284, 7.042, 13.104], [6.769, 3.6, 20.174], [8.562, 5.853, 24.294], [4.961, 7.686, 18.87], [10.211, 0.602, 15.383], [1.518, 4.105, 20.587], [7.241, 1.157, 17.97], [10.313, 8.256, 22.281], [6.813, 8.254, 22.277], [7.007, 0.467, 19.796], [10.314, 7.003, 23.866], [5.064, 5.851, 24.283], [5.227, 9.436, 20.647], [10.315, 3.006, 22.28], [1.539, 9.293, 20.637], [3.315, 6.998, 23.857], [3.314, 8.25, 22.273], [10.315, 1.749, 23.862], [6.815, 0.282, 22.47], [6.815, 1.747, 23.866], [1.687, 0.384, 18.388], [3.345, 4.035, 18.48], [8.565, 0.599, 24.288], [1.564, 9.664, 22.759], [3.314, 1.748, 23.866], [8.699, 5.693, 18.79], [8.754, 4.367, 20.529], [8.563, 8.295, 24.234], [1.673, 5.314, 18.916], [5.063, 8.292, 24.231], [8.566, 3.041, 24.236], [5.063, 4.41, 22.763], [6.815, 5.529, 22.472], [8.564, 4.416, 22.766], [7.672, 10.501, 15.087], [2.026, 0.19, 16.454], [6.675, 5.781, 19.924], [1.566, 8.293, 24.232], [5.065, 9.664, 22.76], [8.579, 9.71, 20.663], [10.195, 8.536, 20.066], [1.566, 5.852, 24.29], [8.333, 1.927, 20.28], [6.809, 3.002, 22.285], [6.493, 3.86, 18.23], [9.509, 5.84, 16.932], [4.338, 3.097, 15.758], [7.146, 6.591, 17.744], [1.465, 2.997, 16.74], [0.31, 7.501, 16.735], [9.38, 5.138, 14.902], [5.5, 1.875, 19.951], [9.411, 3.189, 15.98], [4.509, 9.112, 17.155], [8.662, 10.27, 17.042], [5.034, 5.559, 18.452], [8.758, 1.803, 14.344], [5.748, 3.942, 14.213], [10.069, 4.1, 11.329], [5.302, 2.18, 17.457], [1.149, 9.159, 14.481], [10.233, 1.526, 18.08], [5.363, 0.247, 13.708], [10.474, 9.365, 18.224], [7.391, 5.967, 15.152]]}, "run_times": ["melt and quench of 2 cells with the learned potential PET-MAD, 64 runs (164 atoms): 2,737 to 4,659 s each on 4 vCPUs (AMD EPYC, Intel Xeon).", "r²SCAN relaxation, 128 runs (164 atoms): 130 to 1,307 s each on 16 vCPUs (AMD EPYC, Intel Xeon).", "HSE06 single point, 4 runs (164 atoms): 473 to 563 s each on 16 vCPUs (AMD EPYC)."]}